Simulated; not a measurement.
{"formula": "Mg2OS", "space_group": "Pmmn", "property": "band gap's change with temperature", "method": {"name": "the non-adiabatic theory of Allen, Heine and Cardona, with r²SCAN's electrons and harmonic phonons from displaced atoms in a supercell, and a learned potential's thermal expansion", "program": "VASP 6.6.1, with our DFT code for the Born charges, the electronic permittivity and the expansion's effect on the gap; UPET 0.3.1 for the learned potentials; phonopy 4.13.0 to test the phonons; and our own scripts for the force constants, the longest polar waves, Fröhlich's estimate and the expansion", "known_error": "In our tests on tetrahedral group IV, III–V and II–VI semiconductors, 12 slopes near 300 K were typically 12% off measurement, mostly too gentle, and 15 zero-point shifts 40% off (most against the values in Miglio et al., arXiv:2011.12765), mostly too large in size, but other crystals may err far more: in LiH the method missed nearly all of the gap's measured fall from 0 to 300 K."}, "notes": ["Each shift, and each change of the cell, is from the static crystal, whose atoms are at rest. A band edge's shift is positive upward in energy. The edges' wave vectors are the ground state's, and a real or warm crystal may order its valleys otherwise. Excitons, spin–orbit coupling and the phonons' anharmonicity are left out.", "The thermal expansion is by the quasi-harmonic approximation to first order, in the learned potential PET-OMAD, on a structure that the potential relaxed and DFT didn't. Its strains are put on the cell that is given, and DFT gives their effect on the gap.", "Such potentials' expansions are typically 10 to 20% off measurement, and sometimes far more, and they often err on which axis expands more.", "The phonons were calculated in one supercell, of 128 atoms and with one wave vector for its electrons, and interpolated to a mesh of 20×18×12, with a correction for longer polar waves.", "A broadening of the levels by 20 meV leaves the polar phonons' part of the slope unsure by about 20%, and usually too steep.", "Fröhlich's binding, αħω, is what the field of the polar phonons alone would give a carrier at its band edge, and is only for comparison. Its mass is the square of the mean of √m over directions and over the edge's bands, a polar phonon's energy from the edge.", "A band edge's k is in the reciprocal vectors of the cell that is given.", "The gap at 300 K is the ground state's gap plus the shift, so it has that gap's error.", "The remaining notes are on the crystal's structure and ground state.", "The gap in r²SCAN is typically 20 to 30% too narrow, by our tests."], "caution": "Some of these results are doubtful; see the notes after them.", "values": {"slope_at_300_K_meV_per_K": -0.65, "zero_point_shift_meV": -310, "shift_at_300_K_meV": -329, "change_from_0_to_300_K_meV": -19, "band_gap_at_300_K_in_r²SCAN_eV": 3.61, "by_vibrations_at_a_fixed_lattice": {"slope_at_300_K_meV_per_K": -0.49, "zero_point_shift_meV": -323, "shift_at_300_K_meV": -393}, "by_thermal_expansion": {"slope_at_300_K_meV_per_K": -0.16, "zero_point_shift_meV": 14, "shift_at_300_K_meV": 65}, "valence_edge_at_a_fixed_lattice": {"at": "the zone-boundary point k = (0, 0, 0.5)", "slope_at_300_K_meV_per_K": 0.28, "zero_point_shift_meV": 199, "shift_at_300_K_meV": 236}, "conduction_edge_at_a_fixed_lattice": {"at": "Γ", "slope_at_300_K_meV_per_K": -0.21, "zero_point_shift_meV": -124, "shift_at_300_K_meV": -157}, "frohlich_coupling": {"hole": 3.5, "electron": 2.0}, "frohlich_binding_meV": {"hole": 202, "electron": 114}, "frohlich_mass_m_e": {"hole": 1.7, "electron": 0.55}, "mean_electronic_permittivity": 4.1, "mean_static_permittivity": 14.3, "mean_polar_phonon_meV": 57, "mean_phonon_meV": 39, "rms_displacement_along_one_axis_pm": {"O": {"0 K": 5.2, "300 K": 7.1}, "Mg": {"0 K": 5.5, "300 K": 8.7}, "S": {"0 K": 5.0, "300 K": 7.9}}, "volume_change_in_a_learned_potential_percent": {"0 K": 0.92, "300 K": 1.61}, "axes_change_at_300_K_in_a_learned_potential_percent": {"a": 1.05, "b": 0.34, "c": 0.21}}, "structure": {"origin_choice": 2, "cell": {"a": 3.526, "b": 3.994, "c": 7.872}, "sites": [["Mg", "2a", 0.25, 0.25, 0.1596], ["Mg", "2b", 0.25, 0.75, 0.4419], ["O", "2a", 0.25, 0.25, 0.4185], ["S", "2a", 0.25, 0.25, 0.8363]], "relaxed_in": "r²SCAN", "starting_structure": "a calculated one from the Alexandria database"}, "ground_state": {"method": "r²SCAN", "program": "our DFT code", "energy_above_hull_meV_per_atom": 68, "band_gap_eV": 3.94, "magnetic_order": "none"}, "notes_on_the_results": {"notes": ["A second learned potential, PET-MAD, gives its own expansion, likewise of a structure that it relaxed, which moves the gap by 0 meV at 0 K and +32 meV at 300 K, with a slope of −0.147 meV/K.", "Halving that mesh moves the shifts at 0 and 300 K by 47 and 30 meV, and the slope by 0.13 meV/K, so they are rough.", "In VASP's runs for the vibrations, the gap between the wave vectors of the ground state's edges is 3.92 eV before any shift."]}, "run_times": {"this_property": ["Our DFT code, r²SCAN single point, 8 runs (8 atoms): from 5 s to 9 s (both of those: 336 k-points) on 4 vCPUs, summing to 60 s.", "Our DFT code, r²SCAN DFPT permittivity and Born charges with their ground state (8 atoms, 80 k-points, further k-points of its own for the field's response): 27 s on 4 vCPUs (AMD EPYC).", "The learned potential PET-OMAD, relaxation, and quasi-harmonic phonons in supercells (8-atom unit cell): 93 s on 4 vCPUs (AMD EPYC).", "Our DFT code, r²SCAN single point with band energies, 7 runs (8 atoms, 80 k-points, bands at 71 k-points): 7 to 10 s each on 4 vCPUs (AMD EPYC), summing to 58 s.", "The learned potential PET-MAD, relaxation, and quasi-harmonic phonons in supercells (8-atom unit cell): 2.1 min on 4 vCPUs (Intel Xeon)."]}}